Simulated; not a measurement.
{"formula": "NbW5", "space_group": "Cmmm", "property": "phonon-limited electrical resistivity", "method": {"name": "Harmonic phonons and their coupling to the electrons by linear response in r²SCAN, without spin–orbit coupling, and then the Boltzmann equation, whose result our own script scales to the converged plasma energy", "program": "dft", "known_error": "In our tests it gave 0.35 to 1.6 times the measured resistivities of 37 compounds, and typically 0.85 times."}, "notes": ["Its metals are perfectly ordered here, and a real alloy of them may not be. The resistivity is the ordered model's. Scattering by disorder is left out, and can far outweigh the phonons', so the disordered alloy's may be many times higher.", "The mesh of phonons stands for a supercell 14 Å wide. The electrons' smearing of 0.4 eV, with which the phonons were calculated, can hide a weak charge-density wave. For the sums over the Fermi surface, the phonons and their coupling were interpolated onto a much denser mesh.", "The resistivity that is given without an axis is the inverse of the conductivity's mean over directions, the mean free path is a mean too, and the plasma energy a root mean square.", "Spin–orbit coupling is left out, which may matter with W.", "In our tests on 20 superconductors, λ in r²SCAN was typically 1.5 times the value inferred from experiment."], "caution": "Some of these results are doubtful; see the notes after them.", "values": {"resistivity_300K_microohm_cm": 4.8, "resistivity_by_axis_300K_microohm_cm": {"a": 4.6, "b": 4.8, "c": 4.8}, "resistivity_rise_300K_percent_per_K": 0.37, "resistivity_77K_microohm_cm": 0.6, "resistivity_of_8nm_wire_along_best_of_three_axes_300K_microohm_cm": 16, "current_weighted_mean_free_path_300K_nm": 23, "drude_lifetime_300K_fs": 22, "electronic_thermal_conductivity_by_wiedemann_franz_300K_W_per_m_K": 150, "plasma_energy_eV": 6.9, "plasma_energy_by_axis_eV": {"a": 6.9, "b": 6.8, "c": 6.8}, "root_mean_square_fermi_speed_1e6_m_per_s": 0.89, "states_of_both_spins_at_fermi_level_per_eV_per_atom": 0.36, "electron_phonon_coupling_lambda": 0.2, "transport_electron_phonon_coupling": 0.21, "phonon_energy_below_which_half_of_the_transport_coupling_lies_meV": 21, "phonon_energy_below_which_half_of_the_resistivity_at_77K_lies_meV": 20}, "structure": {"cell": {"a": 4.507, "b": 9.567, "c": 4.507}, "sites": [["Nb", "2a", 0, 0, 0], ["W", "2c", 0.5, 0, 0.5], ["W", "4i", 0, 0.3316, 0], ["W", "4j", 0, 0.1678, 0.5]], "relaxed_in": "r²SCAN", "starting_structure": "a calculated one from the Alexandria database"}, "ground_state": {"method": "r²SCAN", "program": "dft", "energy_above_hull_meV_per_atom": 0, "magnetic_order": "none"}, "notes_on_the_results": {"notes": ["In μΩ cm, the resistivity is 1207 times the transport coupling, λ_tr, over the square of the plasma energy in eV, times 0.94 for how fully 300 K excites the phonons, and times 0.96 for the rest: the current favours the states that scatter least, and the bands change within kT of the Fermi level. The rise with temperature and the value at 77 K are by Ziman's formula, which at 77 K lay 10 to 80% above the full Boltzmann equation in our tests.", "The wire is a square one along a, the best of three directions at right angles, whose walls scatter every electron diffusely. Wires in other directions may differ: in our two tests on cubic metals, they gave up to 7% more in NiAl, and about twice as much in ReO₃.", "The mean free path isn't scaled to the converged plasma energy, and its convergence with the mesh for the Fermi surface wasn't checked. With an eighth of the points on the mesh for the Fermi surface, the resistivity comes out within 1%, and the wire's differs by under 1%. The full mesh's density of states is within 3% of the converged one. The phonons' own mesh wasn't refined. The phonons were calculated directly at none of the wavevectors that would double the primitive cell, so an instability there could be missed."]}, "run_times": {"this_property": ["r²SCAN single point, 2 runs (6 atoms): 6 s (96 k-points) and 21 s (972 k-points) on 4 vCPUs (Intel Xeon).", "r²SCAN relaxation (6 atoms, 420 k-points, 4 steps): 18 s on 4 vCPUs (Intel Xeon).", "r²SCAN DFPT electron–phonon coupling with its ground state, Boltzmann resistivity and Eliashberg equations (6 atoms, 6×6×6 k-mesh, 3×3×3 q-mesh, 18×18×18 fine k- and q-mesh): 11 min on 60 vCPUs (Intel Xeon).", "Together these used 11 vCPU-hours."]}}